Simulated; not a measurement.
{"subject": "Diffusion of one Co adatom on Mo(110) with Ga in a quarter of its top layer", "series": ["Adatoms on Mo(110) with Ga in a quarter of its top layer, in which the adatom changes", "Co adatoms on Mo(110), with a solute in a quarter of its top layer, in which the solute changes"], "substrate": "The cell has Ga₄Mo₆₀ and one adatom, in 10.89 × 10.89 Å at 109°, and is 22.2 Å high. It was cut from the bcc crystal (a = 3.143 Å in r²SCAN+rVV10), with close-packed rows along x, and its lowest 32 atoms are held. The added element's arrangement is a chosen model, p(2×2), and wasn't compared with others, such as mixed, clustered or misfitted ones. The clean slab was relaxed in each semilocal method, also from one random shake, which found nothing lower by over 0.02 eV. No other reconstruction was tried, whatever the real face does.", "method": {"r²SCAN+rVV10": "Plane-wave PAW in the DFT code, with a cutoff of 510 eV (the middle of a smooth one), 3 × 3 k-points centred on Γ, Gaussian smearing of 0.15 eV extrapolated to zero, and a dipole correction. Spin is collinear, with a free moment. Each site and saddle is converged to 0.03 eV/Å on DFT's own forces, and each saddle's DFT curvature along its path is negative or nearly zero, unless a doubt says otherwise. Forces had an SCF tolerance of 1e-6 eV an atom, which is looser than the default. Each energy had the default, and the program's search for lower electronic states.", "PBEsol": "Converged in the same way at its own lattice constant (-0.4%), with a cutoff of 420 eV. Its points began at r²SCAN+rVV10's, and it had no search of its own for other sites or paths.", "RPBE": "Converged in the same way at its own lattice constant (+1.0%), with a cutoff of 420 eV. Its points began at r²SCAN+rVV10's, and it had no search of its own for other sites or paths.", "search": "The learned potential PET-OMat-S v1.0.0, corrected to this case's 29 r²SCAN+rVV10 points, proposed the structures. From 14 unlike places it found 2 sites and traced 4 paths between sites, and 5 exchanges with one surface atom, of which DFT followed the lowest if it came within about 0.6 eV of the hops. Every energy here is DFT's, but which sites a saddle joins, and the stability of each point in other directions, rest on that corrected potential.", "left_out": "The energies have no zero-point or thermal part, and no spin–orbit coupling. The cell is neutral, and the surface has no defects but those named."}, "known_errors": ["No measurement on a strained, capped, alloyed or partly covered metal was compared. Against 87 measured barriers on flat faces, mostly of metals, r²SCAN+rVV10's median error is 26% (0.08 eV), more often too high than too low, which misses our mark of 20%. Between cases that share an adatom or a substrate and differ by over 0.1 eV, it has the right order in 169 of 186 pairs, with a mean error of 47% of the mean difference. The measurements have errors too, and those of different laboratories sometimes differ severalfold. On the 67 that all three have, the median errors are 25% in r²SCAN+rVV10, 26% in PBEsol and 19% in RPBE.", "Against 26 measured adsorption energies of metal atoms, nearly all on metals, r²SCAN+rVV10's median error is 26% (0.53 eV; always guessing the measured median gives 15%), and it binds too strongly in 21. That misses our mark of 10%.", "A harder search from other starts, begun on another potential, was made for 24 random cases of this sort. It changed none of 31 barriers by over 0.03 eV, and 2 more had a value in only one of the searches. Rearranged structures are only met by chance, and it met one over 0.1 eV below the usual search's lowest in 1 of those cases. In one its lowest site was 1.6 eV (20%) higher.", "In 15 random cases on flat metals, two more layers with a finer k-mesh and more vacuum changed barriers by a mean of 0.01 eV (2% of their mean size) and at most 0.03 eV, and adsorption energies by a mean of 0.04 eV (1% or less of their mean size) and at most 0.14 eV. In 1 case the larger cell gave no barrier. In one more the two cells' lowest sites were unlike structures, 2.8 eV apart.", "In 11 random cases on flat metals, a wider cell changed barriers by a mean of 0.01 eV (3% of their mean size) and at most 0.07 eV, and adsorption energies by a mean of 0.04 eV (1% of their mean size) and at most 0.11 eV. In one more the two cells' lowest sites were unlike structures, 1.1 eV apart."], "meanings": "An adsorption energy is from the clean slab and the free atom, and is negative where the atom binds. A barrier for hopping is the highest saddle on the lowest route that was found from the adatom's lowest site to a copy of it, less that site's energy. A structure counts as rearranged, and not as a site, if an atom of the slab has left its place, or if the adatom lies over 2 Å below where it would touch the slab from above (by covalent radii). In an exchange the adatom takes a surface atom's place, and that atom becomes the adatom. Its barrier also counts from the lowest site.", "energies_eV": {"barrier for hopping, in the easiest direction": {"r²SCAN+rVV10": 0.602, "PBEsol": 0.812, "RPBE": 0.713}, "barrier for exchange with a surface atom": {"r²SCAN+rVV10": 0.83, "PBEsol": 0.65, "RPBE": 0.743}, "adsorption energy": {"r²SCAN+rVV10": -3.968, "PBEsol": -4.913, "RPBE": -3.643}}, "agreement_between_methods": ["The barrier for hopping spans 0.210 eV among these 3 methods, or 30% of their mean size.", "The adsorption energy spans 1.270 eV among these 3 methods, or 30% of their mean size.", "Of the easiest hop and exchange, the easiest hop is lower in r²SCAN+rVV10 and RPBE, while exchange is lower in PBEsol.", "They agree on the sign of each energy that more than one of them gives."], "rates_per_second": {"about": "At 25, 100, 250 and 400 °C, for crossing one copy of that saddle from the site that its barrier counts from, by transition-state theory with no tunnelling or recrossing. Every method takes r²SCAN+rVV10's prefactors, which treat the adatom alone, on a held slab, as a quantum harmonic oscillator. The prefactors haven't been checked against measurements, and an error of 0.1 eV in a barrier changes a rate 49-fold at 25 °C and 5.6-fold at 400 °C.", "hopping, in the easiest direction": {"prefactor": "1.7e12, 1.7e12, 1.7e12, 1.7e12 (from vibrations of 1.9, 4.1 and 5.2 THz at the site, and 4.3 and 5.5 THz across the saddle)", "r²SCAN+rVV10": "1.2e2, 1.3e4, 2.8e6, 5.4e7", "PBEsol": "3.3e-2, 1.9e1, 2.6e4, 1.5e6", "RPBE": "1.5e0, 4.1e2, 2.4e5, 8.0e6", "fastest_over_slowest": "3.5e3, 6.9e2, 1.1e2, 37"}, "exchange with a surface atom": {"prefactor": "1.7e12, 1.7e12, 1.7e12, 1.7e12 (assumed to be that for hopping in the easiest direction, so these rates may be tenfold off or more)", "r²SCAN+rVV10": "1.6e-2, 1.1e1, 1.8e4, 1.1e6", "PBEsol": "1.8e1, 2.9e3, 9.6e5, 2.4e7", "RPBE": "4.8e-1, 1.6e2, 1.2e5, 4.8e6", "fastest_over_slowest": "1.1e3, 2.7e2, 54, 22"}}, "routes_in_r²SCAN+rVV10": {"barrier for hopping, in the easiest direction": "Routes of this height span the whole plane. On the corrected potential one of them has 2 moves, of 2.8 and 2.6 Å, and advances by (-5.4, 0.0) Å.", "barrier for exchange with a surface atom": "On the corrected potential the Ga atom that is pushed out ends 2.8 Å from where the adatom was."}, "sites_and_saddles_in_r²SCAN+rVV10": {"lowest site": {"place": "a long bridge (the lattice's own site)", "nearest_neighbours_A": "1 Mo at 2.39, 1 Mo at 2.40, 1 Mo at 2.71", "height_over_the_clean_slab's_outermost_atom_A": 1.49, "most_displaced_atom_of_the_slab": "Mo, by 0.10 Å", "adatom's_Bader_charge_e": -0.22, "adatom's_Hirshfeld_moment_muB": 2.02, "cell's_moment_muB": 2.71, "change_in_the_work_function_eV": -0.17, "atoms_around_the_adatom_A": "Co 0.00 0.00 0.00; Mo -0.85 -1.44 -1.71; Mo 1.08 1.28 -1.71; Mo -1.72 1.22 -1.70; Ga 1.89 -1.33 -1.44; Mo 0.16 -0.11 -3.81; Ga -3.56 -1.38 -1.49; Ga 0.11 3.82 -1.49"}, "saddle of the hop": {"energy_over_the_lowest_site_eV": 0.602, "place": "a short bridge", "nearest_neighbours_A": "1 Mo at 2.31, 1 Ga at 2.36", "height_over_the_clean_slab's_outermost_atom_A": 1.66, "most_displaced_atom_of_the_slab": "Ga, by 0.20 Å", "adatom's_Bader_charge_e": -0.1, "adatom's_Hirshfeld_moment_muB": 2.07, "cell's_moment_muB": 2.22, "change_in_the_work_function_eV": -0.19, "adatom's_rough_share_of_the_motion_along_the_path": 0.95, "atoms_around_the_adatom_A": "Co 0.00 0.00 0.00; Mo -1.33 -0.02 -1.89; Ga 1.56 -0.03 -1.77; Mo 0.46 2.47 -1.86; Mo -0.40 -2.57 -1.88; Mo -2.25 2.53 -1.91; Mo 2.32 -2.62 -1.88"}, "saddle of the exchange": {"energy_over_the_lowest_site_eV": 0.83, "nearest_neighbours_A": "1 Ga at 2.27, 2 Mo at 2.44, 1 Mo at 2.46", "height_over_the_clean_slab's_outermost_atom_A": 0.65, "most_displaced_atom_of_the_slab": "Ga, by 1.52 Å, with its neighbours 1 Co at 2.27, 1 Mo at 2.53, 2 Mo at 2.62 Å", "adatom's_Bader_charge_e": -0.35, "adatom's_Hirshfeld_moment_muB": 1.61, "cell's_moment_muB": 1.4, "change_in_the_work_function_eV": 0.1, "adatom's_rough_share_of_the_motion_along_the_path": 0.66, "atoms_around_the_adatom_A": "Co 0.00 0.00 0.00; Ga 1.30 1.83 0.32; Mo -2.10 0.86 -0.89; Mo 1.51 -1.69 -0.89; Mo -1.32 -1.87 -0.90; Mo -0.29 -0.41 -2.96; Mo -0.36 3.47 -0.87; Mo 3.39 0.81 -0.87; Mo -1.14 2.13 -2.99; Mo 2.39 -0.37 -2.99; Mo 1.53 2.17 -2.96"}, "end of the exchange": {"nearest_neighbours_A": "1 Ga at 2.29, 1 Mo at 2.48, 2 Mo at 2.59, 1 Mo at 2.61, 2 Mo at 2.82, 2 Mo at 2.92", "height_over_the_clean_slab's_outermost_atom_A": -0.39, "most_displaced_atom_of_the_slab": "Ga, by 1.88 Å, with its neighbours 1 Co at 2.29, 1 Mo at 2.62, 2 Mo at 2.76 Å", "place": "in the place of the atom that it pushed out", "adatom's_Bader_charge_e": -0.47, "adatom's_Hirshfeld_moment_muB": 1.59, "cell's_moment_muB": 2.08, "change_in_the_work_function_eV": 0.0, "atoms_around_the_adatom_A": "Co 0.00 0.00 0.00; Ga 0.80 1.13 1.82; Mo -0.84 -1.19 -2.00; Mo 0.99 -2.39 0.16; Mo -2.58 0.14 0.16; Mo 1.01 1.43 -1.95; Mo -0.81 2.70 0.21; Mo 2.81 0.14 0.21; Mo 1.86 -1.13 -1.95; Mo -1.69 1.38 -1.95; Mo -1.74 -2.46 0.11; Mo 1.96 2.77 0.16; Mo 0.09 0.13 -4.19"}, "other site 1": {"energy_over_the_lowest_site_eV": 0.062, "place": "a long bridge (the lattice's own site)", "nearest_neighbours_A": "1 Ga at 2.37, 1 Mo at 2.40, 2 Mo at 2.63", "height_over_the_clean_slab's_outermost_atom_A": 1.36, "most_displaced_atom_of_the_slab": "Ga, by 0.32 Å", "adatom's_Bader_charge_e": -0.23, "adatom's_Hirshfeld_moment_muB": 1.91, "cell's_moment_muB": 2.06, "change_in_the_work_function_eV": -0.1, "atoms_around_the_adatom_A": "Co 0.00 0.00 0.00; Ga -1.09 -1.54 -1.44; Mo 1.03 1.46 -1.60; Mo -1.74 1.21 -1.55; Mo 1.73 -1.24 -1.55; Mo 0.01 0.01 -3.72"}}, "clean_surface": {"work_function_eV": {"r²SCAN+rVV10": 4.58, "PBEsol": 4.58, "RPBE": 4.31}, "top_layer's_d_band_centre_from_the_Fermi_level_eV": {"r²SCAN+rVV10": {"Mo": -0.1}}}, "free_atom": {"moment_muB": {"r²SCAN+rVV10": 3.0, "PBEsol": 3.0, "RPBE": 3.0}}, "run_times": ["r²SCAN+rVV10 relaxation of a bulk metal in the DFT code (1 atoms): 9 s on 8 vCPUs (AMD EPYC).", "r²SCAN+rVV10 relaxation of a clean slab (64 atoms): 372 s on 16 vCPUs (AMD EPYC).", "search for sites and paths on the learned potential PET-OMat-S v1.0.0 (65 atoms): 448 s on 8 vCPUs (AMD EPYC).", "r²SCAN+rVV10 single points that steer the search in the DFT code, 7 runs (65 atoms): 169 to 598 s each on 16 vCPUs (AMD EPYC, AMD EPYC 9755, Intel Xeon).", "search for sites and paths on the learned potential PET-OMat-S v1.0.0, corrected to the DFT points so far, 2 runs (65 atoms): 278 to 387 s each on 8 vCPUs (AMD EPYC, Intel Xeon).", "r²SCAN+rVV10 points that settle a minimum, and its search for lower states, in the DFT code, 3 runs (65 atoms): 726 to 1,336 s each on 16 vCPUs (AMD EPYC, Intel Xeon).", "r²SCAN+rVV10 points that settle a saddle, and its search for lower states, in the DFT code, 2 runs (65 atoms): 845 to 1,303 s each on 16 vCPUs (AMD EPYC).", "r²SCAN+rVV10 single point of a clean slab, with the search for lower states, in the DFT code (64 atoms): 647 s on 16 vCPUs (Intel Xeon).", "r²SCAN+rVV10 states of a free atom in the DFT code (1 atoms): 152 s on 8 vCPUs (AMD EPYC).", "r²SCAN+rVV10 single points for the adatom's vibrations in the DFT code, 2 runs (65 atoms): 2,023 to 2,134 s each on 16 vCPUs (AMD EPYC 9755, Intel Xeon Platinum 8259CL).", "PBEsol relaxation of a bulk metal in the DFT code (1 atoms): 7 s on 8 vCPUs (AMD EPYC).", "PBEsol relaxation of a clean slab, 2 runs (64 atoms): 37 to 193 s each on 16 vCPUs (AMD EPYC).", "PBEsol single point of a clean slab, with the search for lower states, in the DFT code (64 atoms): 189 s on 16 vCPUs (AMD EPYC).", "PBEsol states of a free atom in the DFT code (1 atoms): 26 s on 8 vCPUs (AMD EPYC).", "PBEsol points that settle a minimum, and its search for lower states, in the DFT code, 2 runs (65 atoms): 553 to 613 s each on 16 vCPUs (Intel Xeon).", "PBEsol points that settle a saddle, and its search for lower states, in the DFT code, 2 runs (65 atoms): 577 to 617 s each on 16 vCPUs (AMD EPYC, Intel Xeon).", "RPBE relaxation of a bulk metal in the DFT code (1 atoms): 7 s on 8 vCPUs (AMD EPYC).", "RPBE relaxation of a clean slab, 2 runs (64 atoms): 32 to 281 s each on 16 vCPUs (Intel Xeon).", "RPBE single point of a clean slab, with the search for lower states, in the DFT code (64 atoms): 425 s on 16 vCPUs (Intel Xeon).", "RPBE states of a free atom in the DFT code (1 atoms): 30 s on 8 vCPUs (AMD EPYC).", "RPBE points that settle a minimum, and its search for lower states, in the DFT code, 2 runs (65 atoms): 278 to 356 s each on 16 vCPUs (AMD EPYC).", "RPBE points that settle a saddle, and its search for lower states, in the DFT code, 2 runs (65 atoms): 806 to 1,594 s each on 16 vCPUs (Intel Xeon)."]}